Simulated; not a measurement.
{"formula": "NaGaPH", "space_group": "P3m1", "property": "band gap", "method": {"name": "HSE06, without phonons or spin–orbit coupling, but for the values that name the coupling", "program": "dft", "known_error": "In our tests on 150 semiconductors to which it gave 1 to 4 eV, HSE06 missed the measured gap by 0.3 eV on average, and was up to about 1 eV too narrow in ionic ones."}, "notes": ["HSE06's band edges were sought on its k-mesh, at points where the ground state's bands lie at or near their edges, and where its own levels pointed to a narrower gap. So a place that symmetry doesn't fix is usually taken from those bands, and is only rough.", "Coordinates of k are in the reciprocal axes of the conventional cell."], "caution": "The crystal's structure or ground state is in some doubt; see the notes after the results.", "structure": {"cell": {"a": 3.818, "c": 5.474}, "sites": [["Na", "1a", 0, 0, 0], ["Ga", "1b", "1/3", "2/3", 0.479], ["P", "1c", "2/3", "1/3", 0.6301], ["H", "1b", "1/3", "2/3", 0.1792]], "relaxed_in": "r²SCAN", "starting_structure": "a calculated one, made by putting other elements into a structure from the Materials Project or the Crystallography Open Database and relaxing it with the learned potential PET-OMat"}, "values": {"band_gap_eV": 2.63, "gap_type": "indirect", "valence_top_at": "A", "conduction_bottom_at": "near k = (0.41, 0, 0.14)", "least_direct_gap_eV": 3.14, "least_direct_gap_at": "A", "band_gap_with_spin_orbit_eV": 2.6}, "ground_state": {"method": "r²SCAN", "program": "dft", "energy_above_hull_meV_per_atom": 16, "band_gap_eV": 2.25, "magnetic_order": "none"}, "notes_on_the_results": {"notes": ["The gap with spin–orbit coupling is HSE06's, less the 0.03 eV that the coupling takes from the gap in r²SCAN on this structure.", "The remaining notes are on the crystal's structure and ground state.", "The crystal lies 16 meV per atom above another structure of this formula, one from Alexandria in space group P6_3mc."]}, "run_times": {"this_property": ["HSE06 single point with band energies (4 atoms, 144 k-points, bands at 2 k-points): 9 s on 16 vCPUs (Intel Xeon).", "r²SCAN+SOC single point with band energies (4 atoms, 144 k-points, with a search for the band edges over many further k-points): 9 s on 4 vCPUs (AMD EPYC).", "Together these used 3.0 vCPU-minutes.", "Of these, the runs added for a study of the band edges with spin–orbit coupling (methods run: r²SCAN+SOC) used 36 vCPU-seconds.", "A calculation may also rest on runs that weren't added for it."]}}